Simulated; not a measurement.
{"formula": "Ca2ZrIr4Ga3", "space_group": "P-4m2", "property": "optical response and colour of a metal", "method": {"name": "r²SCAN", "program": "dft", "known_error": "In our tests on 21 metals, its reflectance near 633 nm missed the measured one by 4 percentage points in the median, but by 19 to 28 in copper, TiN and AuAl₂, and in an earlier test by 38 in VN."}, "notes": ["The spectrum is that of independent particles, without local fields or spin–orbit coupling. The free electrons' damping isn't calculated, but taken as 0.1 eV. The transitions between bands are smeared by 0.1 eV, and their lifetimes, which would smooth peaks and dips, are left out.", "A reflectance is a flat surface's at normal incidence, and the colour is that of its mirror reflection in daylight. They and ε are means over polarisations. The film is free-standing and has that mean ε, and the sunlight is AM1.5G. The sphere is far smaller than the wavelength, and a value for a range is a mean over photon energy. The dip is the lowest clear local minimum from 390 to 750 nm, and its place is only rough.", "The lowest plasmon is taken as the first energy at which ε₁ rises through zero with an ε₂ under 2, or under 5 if that zero is sharp. The strongest peak of energy loss can lie far higher. Over 8 eV ε₁ often grazes zero, so the plasmon can be many eV wide, and another zero could have counted. Its energy hasn't been tested against measurement."], "structure": {"cell": {"a": 4.176, "c": 10.912}, "sites": [["Ca", "2g", 0, 0.5, 0.276], ["Zr", "1a", 0, 0, 0], ["Ir", "1c", 0.5, 0.5, 0.5], ["Ir", "1d", 0, 0, 0.5], ["Ir", "2g", 0, 0.5, 0.8549], ["Ga", "1b", 0.5, 0.5, 0], ["Ga", "2g", 0, 0.5, 0.6234]], "relaxed_in": "r²SCAN", "starting_structure": "a calculated one from the Alexandria database"}, "values": {"unscreened_plasma_energy_of_free_electrons_eV": 3.4, "least_unscreened_plasma_energy_over_polarisations_eV": 2.31, "polarisation_of_plasmon_and_onset": "across c", "lowest_plasmon_eV": 14.33, "interband_onset_eV": null, "reflectance_percent": {"450 nm": 43, "550 nm": 50, "633 nm": 53, "650 nm": 53}, "permittivity_at_633_nm": {"ε1": 0.29, "ε2": 20}, "dip_in_reflectance": {"wavelength_nm": 450, "reflectance_percent": 43}, "interband_ε2": {"0.5 eV": 56, "0.75 eV": 28, "1 eV": 21, "1.25 eV": 21, "1.5 eV": 23, "2 eV": 19, "3 eV": 15, "5 eV": 6.8}, "colour_CIELAB": {"L*": 76, "a*": 3, "b*": 7, "C*": 7}, "sunlight_absorbed_by_an_opaque_piece_percent": 47, "daylight_through_a_10_nm_film_percent": 29, "width_of_hyperbolic_range_eV": 0.0, "absorption_of_a_small_sphere_in_water_um2_per_um3": {"400 to 700 nm": 15, "700 to 1350 nm": 5.8}, "mean_interband_ε2_from_800_to_2500_nm": 26}, "ground_state": {"method": "r²SCAN", "program": "dft", "energy_above_hull_meV_per_atom": 59, "magnetic_order": "none"}, "notes_on_the_results": {"notes": ["The free electrons' plasma energy is 3.40 eV (3.8 across c and 2.3 along c). The plasmon is given for light polarised across c, where the crystal conducts best. That polarisation's ε₁ first rises through zero at 1.15 eV, but with an ε₂ of 18 that is too damped to count as a plasmon. The lowest zero that is sharp, or has little loss, is the plasmon at 14.33 eV.", "For light polarised across c, the ε₂ of the transitions between bands is already over 1 at 0.3 eV, the lowest energy that is looked at, so no onset is given. A clear window, in which it stays under 1 just above the plasmon, is looked for only where the plasmon lies under 5 eV.", "At 633 nm, by axis, ε is 2.1 + 18i across c and −3.4 + 24i along c. Depending on the polarisation, it reflects 50% across c and 59% along c, a contrast of 9 points.", "The absorption of a small sphere of it in water has no strong, clear peak between 0.5 and 5 eV, but rises to 70 μm² per μm³ by 5 eV. The sphere's plasmon needs ε₁ near −3.5 and a small ε₂.", "From 2.94 eV to 3.74 eV, ε₁ is negative for one polarisation and positive for another, and that is the widest of several such stretches. But to count as hyperbolic it has to be larger in size than ε₂ in both, and no such range is 0.05 eV wide. Within that stretch it comes nearest at 3.04 eV, where ε is 3.3 + 13i across c and −4.5 + 18i along c."]}, "run_times": {"this_property": ["r²SCAN single point with independent-particle optics (10 atoms, 324 k-points, 162-point k-mesh for the optics, 163 bands, k·p interpolation between the k-points): 2.1 min on 4 vCPUs (AMD EPYC)."]}}